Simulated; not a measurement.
{"formula": "BiOF", "space_group": "Pnma", "property": "Bader charges", "method": {"name": "r²SCAN, with Bader's analysis of the density", "program": "our DFT code", "known_error": "In our tests on over 100 crystals, our DFT code's and VASP's mean charges of an element differed by 0.01 e in the median, and by about 0.3 e at most, in perchlorates, where our DFT code's match a calculation with all the electrons."}, "notes": ["A Bader charge is not an oxidation state: in a salt it's usually smaller, and in an alloy it also counts how the atoms share the space.", "Our own script averages the atoms' charges, and gives any maximum of the density on a bond between two like atoms of a non-metal or metalloid to those atoms.", "The values leave out spin–orbit coupling.", "The remaining notes are on the crystal's structure and ground state.", "With spin–orbit coupling a gap in r²SCAN is usually too narrow, so it needn't be nearer the real one than the gap without."], "caution": "The crystal's structure or ground state is in some doubt; see the notes after the results.", "values": {"mean_charges_e": {"Bi": 2.04, "O": -1.23, "F": -0.81}, "mean_basin_volumes_Å3": {"Bi": 17.8, "O": 13.9, "F": 13.1}}, "structure": {"cell": {"a": 6.463, "b": 3.607, "c": 7.697}, "sites": [["Bi", "4c", 0.2039, 0.25, 0.0969], ["O", "4c", 0.0042, 0.25, 0.8647], ["F", "4c", 0.1456, 0.25, 0.414]], "relaxed_in": "r²SCAN", "starting_structure": "a calculated one from the Materials Project"}, "ground_state": {"method": "r²SCAN", "program": "our DFT code", "energy_above_hull_meV_per_atom": 38, "magnetic_order": "none"}, "notes_on_the_results": {"notes": ["The remaining notes are on the crystal's structure and ground state.", "The crystal lies 38 meV per atom above another structure of this formula, one built by analogy with a form of ScOF, in space group Pbcm.", "Another structure of this formula, a measured one (COD 1008842) in space group P4/nmm, lies 36 meV per atom below the crystal.", "Without spin–orbit coupling, a wide gap in r²SCAN of an oxide of Bi is typically within about 10% of the measured edge of absorption."]}, "run_times": {"this_property": ["Our DFT code, r²SCAN single point with Bader charges (12 atoms, 216 k-points): 15 s on 4 vCPUs (AMD EPYC)."]}}